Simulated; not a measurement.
{"formula": "Ag2PbHgCl6", "space_group": "R3", "property": "orbital make-up of the electronic states", "method": {"name": "r²SCAN+rVV10, with Löwdin's projections of the states", "program": "our DFT code", "known_error": "In our tests on 61 crystals, our DFT code and VASP agreed within 0.05 eV on a centre and 1 point on a share nine times in ten, but another choice of orbitals often changes a share by 10 to 60% of itself, and typically moves a centre by 0.1 eV, or by 0.3 for an early metal's d and 0.7 for a metal's p."}, "notes": ["Our DFT code projects the states on free atoms' orbitals, made orthogonal by Löwdin's method, and our own script averages over energy, so counts and shares are approximate.", "A shell's centre is the mean energy of the middle 80% of its filled states, over all its element's atoms, and its marks are the means around their 10% and 90% points. Its count includes its share of the bonds, so a formally empty shell has one too.", "Energies are from the valence-band top, and states are counted down to −12 eV, or −17 for Pb 6s, Pb 6p, Hg 5d and Cl 3p. A shell may have gaps between its marks, so its centre is a mean and needn't be a level. Weight in a distant band can pull a mark far out, and the centre too.", "The shares of the highest filled and the lowest empty state are means over any states that are degenerate with them. Those within 0.3 eV can differ, since a flatter band nearby can outweigh that state.", "These states are calculated without spin–orbit coupling, which would split Hg 5d and Pb 6p.", "The remaining notes are on the crystal's structure and ground state.", "r²SCAN+rVV10 puts Cu's and Ag's filled d levels too high, so such a compound's gap is typically 1 to 2 eV too narrow, and can close."], "caution": "Some of these results are doubtful; see the notes after them.", "values": {"filled_shells": {"Ag 4d": {"electrons_per_atom": 9.9, "centre_eV": -1.88, "lower_mark_eV": -3.6, "upper_mark_eV": -0.5}, "Pb 6s": {"electrons_per_atom": 2.0, "centre_eV": -6.78, "lower_mark_eV": -8.4, "upper_mark_eV": -1.3}, "Pb 6p": {"electrons_per_atom": 1.2, "centre_eV": null, "lower_mark_eV": null, "upper_mark_eV": -1.9}, "Hg 5d": {"electrons_per_atom": 10.0, "centre_eV": -6.2, "lower_mark_eV": -6.5, "upper_mark_eV": -4.4}, "Cl 3p": {"electrons_per_atom": 5.6, "centre_eV": -2.87, "lower_mark_eV": -4.8, "upper_mark_eV": -0.9}}, "shares_within_0.3_eV_of_the_valence_band_top_percent": {"Ag 4d": 51, "Cl 3p": 47, "the rest": 1}, "shares_within_0.3_eV_of_the_conduction_band_bottom_percent": {"Cl 3p": 29, "Pb 6p": 11, "Ag 4d": 1, "Pb 6s": 1, "the rest": 59}, "shares_of_the_highest_filled_state_percent": {"Ag 4d": 50, "Cl 3p": 49, "Pb 6s": 1, "the rest": 1}, "shares_of_the_lowest_empty_state_percent": {"Cl 3p": 27, "Pb 6p": 16, "Ag 4d": 2, "the rest": 55}}, "structure": {"cell": {"a": 6.921, "c": 18.58}, "sites": [["Ag", "3a", 0, 0, 0], ["Ag", "3a", 0, 0, 0.4936], ["Pb", "3a", 0, 0, 0.1982], ["Hg", "3a", 0, 0, 0.6956], ["Cl", "9b", 0.0213, 0.7121, 0.5985], ["Cl", "9b", 0.0132, 0.3436, 0.7608]], "relaxed_in": "r²SCAN+rVV10", "starting_structure": "a calculated one from the Alexandria database"}, "ground_state": {"method": "r²SCAN+rVV10", "program": "our DFT code", "energy_above_hull_meV_per_atom": 47, "magnetic_order": "none"}, "notes_on_the_results": {"notes": ["Part of Pb 6p lies far down, among the s bands, which pull its lower mark down to −15.2 eV, and can pull its centre too, which comes out at −5.44 eV, so neither is given as a value.", "The rest of the states lies in shells that aren't named, such as most elements' outer s, or in no orbital, as between the atoms. At the conduction-band bottom it is so large that the named shells are a poor description. Most metals' empty p shells aren't projected on, so their neighbours' counts and shares take in part of that weight."]}, "run_times": {"this_property": ["Our DFT code, r²SCAN+rVV10 single point with density of states (10 atoms, 5×5×5 k-mesh, 10×10×10 k-mesh for the density of states): 19 s on 16 vCPUs (AMD EPYC)."]}}